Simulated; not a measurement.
{"formula": "BaAs2O6", "space_group": "P6_3/mcm", "property": "phonon spectrum", "method": {"name": "harmonic phonons by finite displacements in r²SCAN", "program": "The DFT code for the forces and phonopy 4.13 for the interpolation, with our own scripts for the force constants and sums", "known_error": "In our tests of r²SCAN on insulators without moments, the highest optical frequency at Γ, without any longitudinal shift, was typically 1.3% from the measured one (91 crystals) and the entropy at 298 K 1.2% (62), with nine in ten within about 6 and 4%, but one soft polar mode was 30% too low."}, "notes": ["The force constants are from frozen waves at 4 distinct wavevectors, on a superlattice that is at least 9 Å across.", "The LO–TO splitting is from Born charges and ε∞ found by perturbation theory with r²SCAN.", "The optical frequencies at Γ are without the shift of the longitudinal modes.", "On a superlattice under 10 Å across the displacements may be off by 5% or more, since it has few of the long waves on which they rest.", "The sums over the modes are given whether or not the crystal survives to each temperature, and leave out anharmonicity and thermal expansion.", "An instability between the calculated wavevectors could be missed, as could a weak one to a uniform strain.", "The Debye temperature is that of a Debye spectrum with the same mean frequency, and can lie far from the usual one, which rests on the sound waves.", "The dispersion's lines are in the reciprocal axes of the conventional cell, and run from Γ up to the wave that doubles the primitive cell. A point with * is interpolated, which is least sure for the lowest branches, and can make a real mode imaginary. At ζ = 0 the longitudinal modes have their shift for that direction. On a superlattice under 10 Å across, a low mode with * can be off by half or more, as one was in our test of HfVGe.", "The remaining notes are on the crystal's structure and ground state.", "The gap in r²SCAN is typically 20 to 30% too narrow, by our tests."], "values": {"has_imaginary_modes": false, "highest_frequency_cm-1": 772, "optical_frequencies_at_gamma_cm-1": [61, 61, 86, 86, 108, 108, 118, 141, 168, 213, 214, 243, 243, 246, 246, 318, 320, 335, 340, 348, 348, 351, 351, 403, 403, 404, 404, 490, 490, 495, 495, 509, 509, 515, 515, 582, 582, 585, 585, 638, 639, 663, 691, 691, 743, 744, 746, 746, 746, 746, 771], "highest_longitudinal_frequency_at_gamma_cm-1": 772, "frequencies_at_zone_boundary_cm-1": {"A": [37, 37, 37, 37, 75, 75, 100, 100, 100, 100, 183, 183, 213, 213, 245, 245, 245, 245, 322, 322, 338, 338, 349, 349, 349, 349, 403, 403, 403, 403, 492, 492, 492, 492, 513, 513, 513, 513, 583, 583, 583, 583, 639, 639, 691, 691, 743, 743, 746, 746, 746, 746, 771, 771], "M": [71, 75, 81, 89, 92, 102, 114, 114, 157, 157, 163, 171, 256, 259, 264, 264, 265, 269, 292, 292, 305, 306, 309, 312, 329, 332, 427, 432, 433, 436, 484, 485, 500, 500, 562, 565, 589, 591, 597, 617, 621, 625, 633, 635, 660, 669, 690, 708, 738, 739, 739, 743, 744, 756], "L": [82, 82, 82, 82, 89, 89, 114, 114, 160, 160, 165, 165, 260, 260, 261, 261, 267, 267, 292, 292, 306, 306, 311, 311, 331, 331, 430, 430, 433, 433, 485, 485, 500, 500, 563, 563, 591, 591, 607, 607, 626, 626, 630, 630, 665, 665, 700, 700, 739, 739, 739, 739, 752, 752]}, "dispersion_cm-1": {"(ζ, 0, 0)": {"ζ = 0": [0, 0, 0, 61, 61, 86, 86, 108, 118, 120, 141, 168, 213, 214, 243, 243, 246, 246, 318, 320, 335, 340, 348, 348, 351, 402, 403, 403, 404, 404, 490, 490, 495, 495, 509, 509, 515, 582, 582, 585, 585, 638, 639, 663, 691, 691, 704, 743, 744, 746, 746, 746, 746, 771], "ζ = 1/4*": [52, 59, 75, 86, 87, 99, 99, 118, 120, 133, 165, 173, 203, 206, 251, 252, 254, 258, 309, 311, 315, 321, 343, 344, 362, 366, 415, 416, 419, 423, 485, 489, 501, 506, 527, 531, 574, 583, 585, 598, 604, 633, 634, 646, 687, 695, 698, 702, 741, 741, 743, 745, 745, 760], "ζ = 1/2": [71, 75, 81, 89, 92, 102, 114, 114, 157, 157, 163, 171, 256, 259, 264, 264, 265, 269, 292, 292, 305, 306, 309, 312, 329, 332, 427, 432, 433, 436, 484, 485, 500, 500, 562, 565, 589, 591, 597, 617, 621, 625, 633, 635, 660, 669, 690, 708, 738, 739, 739, 743, 744, 756]}, "(ζ, ζ, 0)": {"ζ = 0": [0, 0, 0, 61, 61, 86, 86, 108, 118, 120, 141, 168, 213, 214, 243, 243, 246, 246, 318, 320, 335, 340, 348, 348, 351, 402, 403, 403, 404, 404, 490, 490, 495, 495, 509, 509, 515, 582, 582, 585, 585, 638, 639, 663, 691, 691, 704, 743, 744, 746, 746, 746, 746, 771], "ζ = 1/3*": [78, 78, 94, 94, 114, 122, 144, 144, 153, 153, 183, 184, 240, 249, 249, 251, 254, 254, 279, 279, 283, 283, 353, 358, 369, 369, 373, 373, 446, 454, 466, 470, 520, 526, 572, 572, 576, 576, 612, 614, 614, 624, 624, 652, 675, 675, 683, 683, 739, 739, 739, 739, 743, 757], "ζ = 1/2": [71, 75, 81, 89, 92, 102, 114, 114, 157, 157, 163, 171, 256, 259, 264, 264, 265, 269, 292, 292, 305, 306, 309, 312, 329, 332, 427, 432, 433, 436, 484, 485, 500, 500, 562, 565, 589, 591, 597, 617, 621, 625, 633, 635, 660, 669, 690, 708, 738, 739, 739, 743, 744, 756]}, "(0, 0, ζ)": {"ζ = 0": [0, 0, 0, 61, 61, 86, 86, 108, 108, 118, 168, 190, 213, 214, 243, 243, 246, 246, 320, 324, 335, 340, 348, 348, 351, 351, 403, 403, 404, 404, 490, 490, 495, 495, 509, 509, 515, 515, 582, 582, 585, 585, 638, 639, 691, 691, 743, 744, 746, 746, 746, 746, 771, 772], "ζ = 1/4*": [19, 19, 39, 53, 53, 91, 91, 105, 106, 106, 174, 188, 213, 214, 244, 244, 246, 246, 320, 323, 336, 339, 348, 348, 350, 350, 403, 403, 404, 404, 490, 490, 494, 494, 510, 510, 515, 515, 582, 582, 584, 584, 639, 639, 691, 691, 743, 744, 746, 746, 746, 746, 771, 771], "ζ = 1/2": [37, 37, 37, 37, 75, 75, 100, 100, 100, 100, 183, 183, 213, 213, 245, 245, 245, 245, 322, 322, 338, 338, 349, 349, 349, 349, 403, 403, 403, 403, 492, 492, 492, 492, 513, 513, 513, 513, 583, 583, 583, 583, 639, 639, 691, 691, 743, 743, 746, 746, 746, 746, 771, 771]}}, "density_of_states": {"bin_width_cm-1": 40, "percent_of_modes": [0, 4, 10, 5, 3, 3, 9, 6, 6, 3, 5, 3, 6, 3, 7, 8, 3, 5, 11, 0]}, "mean_frequency_cm-1": 413, "mean_frequency_by_element_cm-1": {"Ba": 105, "As": 316, "O": 496}, "debye_temperature_of_the_mean_frequency_K": 791, "widest_gap_cm-1": 12, "branch_groups": [{"branches": 30, "range_cm-1": [0, 454], "kinetic_energy_percent": {"O": 47, "As": 33, "Ba": 20}}, {"branches": 24, "range_cm-1": [466, 772], "kinetic_energy_percent": {"O": 91}}], "zero_point_energy_meV_per_atom": 76.7, "vibrational_free_energy_meV_per_atom": {"50 K": 77, "100 K": 75, "200 K": 67, "298 K": 52, "600 K": -26, "1000 K": -184}, "vibrational_entropy_J_per_K_mol_atoms": {"50 K": 1.3, "100 K": 4.4, "200 K": 11.2, "298 K": 17.4, "600 K": 31.7, "1000 K": 43.6}, "isochoric_heat_capacity_J_per_K_mol_atoms": {"50 K": 2.8, "100 K": 6.6, "200 K": 13.3, "298 K": 17.6, "600 K": 22.6, "1000 K": 24.0}, "isochoric_specific_heat_at_298_K_J_per_g_K": 0.414, "mean_on_site_force_constant_N_per_m": {"Ba": 108, "As": 580, "O": 267}, "rms_displacement_along_one_axis_at_298_K_Å": {"Ba": 0.082, "As": 0.064, "O": 0.081}, "rms_displacement_along_one_axis_at_0_K_Å": {"Ba": 0.036, "As": 0.033, "O": 0.053}, "rms_displacement_by_axis_at_298_K_Å": {"Ba": {"c": 0.071, "perpendicular to c": 0.087}, "As": {"c": 0.074, "perpendicular to c": 0.058}, "O": {"c": 0.086, "perpendicular to c": 0.078}}}, "structure": {"cell": {"a": 4.899, "c": 11.703}, "sites": [["Ba", "2a", 0, 0, 0.25], ["As", "4d", "1/3", "2/3", 0], ["O", "12k", 0.3872, 0, 0.0891]], "relaxed_in": "r²SCAN", "starting_structure": "a calculated one from the Open Quantum Materials Database"}, "ground_state": {"method": "r²SCAN", "program": "dft", "energy_above_hull_meV_per_atom": 0, "magnetic_order": "none"}, "notes_on_the_results": {"notes": ["The zone's boundary is listed only where a wave doubles the cell. The softest mode there has 43% of its kinetic energy on As, 30% on Ba and 28% on O, and moves the atoms mostly perpendicular to c."]}, "run_times": {"this_property": ["r²SCAN single point (18 atoms, 72 k-points): 15 s on 4 vCPUs (Intel Xeon).", "r²SCAN single point, 27 runs: from 6 s (18 atoms, 72 k-points) to 32 s (36 atoms, 36 k-points) on 16 vCPUs, summing to 8.2 min.", "r²SCAN DFPT permittivity and Born charges with their ground state (18 atoms, 50 k-points, further k-points of its own for the field's response): 9 s on 16 vCPUs (AMD EPYC).", "phonopy, phonon spectrum and thermal properties from given force constants (18 atoms): 3 s on 4 vCPUs (AMD EPYC).", "phonopy, phonon density of states from given force constants (18 atoms): 2 s on 4 vCPUs (AMD EPYC).", "phonopy, phonon dispersion from given force constants (18 atoms): 1 s on 4 vCPUs (AMD EPYC).", "Together these used 2.2 vCPU-hours."]}}